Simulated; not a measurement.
{"formula": "In2SnTe4", "space_group": "I-4", "property": "dielectric response", "method": {"name": "r²SCAN perturbation theory for the field, and r²SCAN+rVV10 finite displacements for the vibrations, at 0 K", "program": "dft", "known_error": "In our tests against measurements, in r²SCAN, electronic permittivities of main-group and closed-shell compounds were typically 4% too high (65 crystals), and static ones from 20 to 40 were 16% off (20, mostly measured at room temperature)."}, "notes": ["In our tests on crystals that have gaps under 1.5 eV and no Pb or Bi, the electronic permittivity was up to 40% off.", "The indices and the reflectance, at normal incidence, hold well below the gap and above the vibrations, and the polarisability is by Clausius and Mossotti's relation. A single permittivity is a mean over directions, and the single index and the reflectance follow from the mean electronic permittivity. The principal indices are listed lowest first, and the birefringence is their spread.", "Tensors have x along a and y in the plane of a and b, and a Born tensor is that of the atom at its site's listed position, with a row for each direction of the field. An element's sites are numbered in the structure's order.", "The listed frequencies are harmonic, at Γ and transverse, with each degenerate set given once. Stability away from Γ wasn't calculated.", "The values leave out spin–orbit coupling."], "caution": "Some of these results are doubtful; see the notes after them.", "structure": {"cell": {"a": 7.308, "c": 9.256}, "sites": [["In", "2a", 0, 0, 0], ["In", "2c", 0, 0.5, 0.25], ["Sn", "2b", 0, 0, 0.5], ["Te", "8g", 0.2224, 0.2401, 0.8422]], "relaxed_in": "r²SCAN+rVV10", "starting_structure": "a calculated one from the Open Quantum Materials Database"}, "values": {"static_permittivity": 30.5, "electronic_permittivity": 13.9, "ionic_permittivity": 16.7, "refractive_index": 3.72, "principal_refractive_indices": [3.264, 3.934, 3.934], "birefringence": 0.669, "reflectance_below_the_gap": 0.333, "electronic_polarisability_Å3_per_formula_unit": 47.9, "static_permittivity_tensor": [[37.9, 0, 0], [0, 37.9, 0], [0, 0, 15.8]], "electronic_permittivity_tensor": [[15.5, 0, 0], [0, 15.5, 0], [0, 0, 10.7]], "born_charges_e": [{"site": "In1", "mean": 2.95, "tensor": [[3.28, 0.55, 0], [-0.55, 3.28, 0], [0, 0, 2.29]]}, {"site": "In2", "mean": 2.69, "tensor": [[3.03, -0.19, 0], [0.19, 3.03, 0], [0, 0, 2.0]]}, {"site": "Sn", "mean": 4.54, "tensor": [[5.54, -0.43, 0], [0.43, 5.54, 0], [0, 0, 2.55]]}, {"site": "Te", "mean": -2.54, "tensor": [[-2.98, -1.35, -0.22], [-1.39, -2.94, -0.78], [0.22, -0.64, -1.71]]}], "infrared_active_frequencies_cm-1": [46, 49, 57, 61, 70, 102, 116, 157, 165, 176], "permittivity_that_each_adds": [0.01, 0.69, 3.8, 0.46, 8.79, 0.94, 0.25, 0.05, 1.61, 0.07], "other_optical_frequencies_cm-1": [70, 104, 128], "highest_polar_longitudinal_frequency_cm-1": 182}, "ground_state": {"method": "r²SCAN+rVV10", "program": "dft", "energy_above_hull_meV_per_atom": 94, "magnetic_order": "none"}, "notes_on_the_results": {"notes": ["The least direct gap is only 0.91 eV in r²SCAN+rVV10, whose gaps are usually too narrow, so the electronic permittivity and the figures that grow with it may be too large. In our tests r²SCAN's ε∞ was 7% above measurement in GaAs, but 29% in Cu₂O, whose band edge has d states.", "Of the 16.7 that the ions add to the mean permittivity, 8.79 comes from the vibration at 70 cm⁻¹ (kinetic energy 43% Sn, 42% Te and 15% In), 3.80 from that at 57 cm⁻¹ (58% Te, 31% In and 11% Sn) and 1.61 from that at 165 cm⁻¹ (59% In and 41% Te). The lowest vibration that adds 0.1 or more is at 49 cm⁻¹ (59% Te and 32% Sn), and adds 0.69. The polar vibrations' mean frequency, weighted by what each adds and taken over inverse squares, is 69 cm⁻¹.", "The lowest optical vibration's kinetic energy is 46% Sn, 29% In and 25% Te, and the highest one's 58% In and 41% Te.", "In this method a strain lowers the structure's energy, so it is mechanically unstable, and these values are for it undistorted.", "The remaining notes are on the crystal's structure and ground state.", "The crystal's relaxation moved far from the starting structure.", "In r²SCAN+rVV10, a gap as narrow as this crystal's is often half the real one, or less."]}, "run_times": {"this_property": ["r²SCAN+rVV10 finite-difference Γ-point phonons with their ground state (7 atoms, 108 k-points): 98 s on 16 vCPUs (Intel Xeon).", "r²SCAN DFPT permittivity and Born charges with their ground state (7 atoms, 108 k-points, 256-point k-mesh for the density and further k-points of its own for the field's response): 1.7 min on 16 vCPUs (Intel Xeon).", "Together these used 53 vCPU-minutes."]}}